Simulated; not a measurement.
{"formula": "SrRu2Ga3", "space_group": "Cmcm", "property": "plasma frequency and Fermi velocity", "method": {"name": "r²SCAN", "program": "The DFT code and BoltzTraP2 26.3.1", "known_error": "In our tests on 28 metals, its plasma frequencies missed the measured ones by 13% in the median and were mostly too high, most of all in the magnets Fe and FeSn, at 1.7 and 2.6 times the measured."}, "notes": ["BoltzTraP2 interpolated the bands from 1053 irreducible k-points. The sums over the Fermi surface are at 300 K, without spin–orbit coupling. The plasma frequency is Drude's, unscreened. All electrons are taken to have one mean free path λ, which isn't calculated. Correlations that make electrons heavier are left out."], "values": {"plasma_frequency_eV": 3.28, "rms_fermi_velocity_1e5_m_per_s": 3.8, "resistivity_times_mean_free_path_1e-16_ohm_m2": 19.4, "lowest_plasma_frequency_eV": 2.34, "highest_plasma_frequency_eV": 3.94, "resistivity_times_mean_free_path_along_best_axis_1e-16_ohm_m2": 13.3, "resistivity_times_mean_free_path_along_worst_axis_1e-16_ohm_m2": 33.0}, "structure": {"cell": {"a": 10.107, "b": 7.751, "c": 5.77}, "sites": [["Sr", "4c", 0, 0.1561, 0.25], ["Ru", "8e", 0.3007, 0, 0], ["Ga", "4c", 0, 0.5552, 0.25], ["Ga", "8g", 0.1988, 0.7757, 0.25]], "relaxed_in": "r²SCAN", "starting_structure": "a calculated one from the Open Quantum Materials Database"}, "ground_state": {"method": "r²SCAN", "program": "dft", "energy_above_hull_meV_per_atom": 0, "magnetic_order": "none"}, "notes_on_the_results": {"notes": ["The plasma frequency is 3.94 eV along c, 3.35 along b and 2.34 along a, with a root mean square of 3.28. On their own k-mesh, these sums have 0.54 states per eV and atom at the Fermi level.", "The resistivity times λ is 13.3 × 10⁻¹⁶ Ω m² along c, 20.3 along b and 33.0 along a, with a harmonic mean of 19.4."]}, "run_times": {"this_property": ["r²SCAN single point with band energies, 7 runs (12 atoms, 192 k-points): from 12 s (bands at 64 k-points) to 38 s (bands at 406 k-points) on 16 vCPUs, summing to 2.9 min.", "BoltzTraP2, band interpolation and Boltzmann transport, 4 runs (12 atoms, 8 bands): from 3 s (64 irreducible k-points) to 7 s (1,053 irreducible k-points) on 4 vCPUs (AMD EPYC), summing to 17 s.", "Together these used 48 vCPU-minutes."]}}